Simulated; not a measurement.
{"formula": "CuNiIO6", "space_group": "P4_2nm", "property": "magnetic ground state among collinear orders", "method": {"name": "r²SCAN", "program": "dft", "known_error": "On oxides and halides that come out as metals without a U in our tests, it told rightly whether a magnet has a net moment or is an antiferromagnet in 25 of 44, and gave moments to 32 of 38 that have no magnetic order. Its competing phases and elements may have used any of our builds. Put on one zero, their energies agreed within 0.13 meV per atom in nine of ten, but about one magnetic run in fifty ended in another state."}, "notes": ["The moments are spins alone, and a site's is that within a sphere whose radius is about 0.4 of its atom's shortest bond.", "A label such as O1 counts that element's sites, in the structure's order.", "The values with spin–orbit coupling rest on a further run, with no atom moved and the spins started along c. All the others leave it out.", "The polarisation is averaged over about 0.1 eV, and is negative since it favours the spin of the negative moments.", "r²SCAN binds monovalent Cu in oxides too weakly against divalent Cu and the metal, by about 0.1 eV for each Cu atom in our test against measurement. So it makes Cu₂O unstable against CuO and Cu, though the real one is stable.", "Without a U, r²SCAN can turn an insulating oxide or halide with moments into a metal.", "r²SCAN can give a metal moments that are too large, or that the real one lacks, and can choose the wrong order."], "caution": "Some of these results are doubtful; see the notes after them.", "structure": {"cell": {"a": 4.543, "c": 8.988}, "sites": [["Cu", "2a", 0, 0, 0], ["Ni", "2a", 0, 0, 0.3314], ["I", "2a", 0, 0, 0.6654], ["O", "4c", 0.1921, 0.1921, 0.8267], ["O", "4c", 0.1922, 0.1922, 0.5037], ["O", "4c", 0.2036, 0.2036, 0.1655]], "relaxed_in": "r²SCAN", "starting_structure": "a calculated one from the Alexandria database"}, "values": {"magnetic_order": "ferrimagnetic", "kind_of_order_is_decided_in_this_method": true, "net_moment_μB_per_formula_unit": 0.0, "site_moments_μB": {"Cu": 0.93, "Ni": -1.38, "O1": 0.11, "O2": 0.07, "O3": 0.07}, "spin_polarisation_at_fermi_level_percent": -100, "whole_band_gap_of_the_insulating_spin_eV": 1.5, "with_spin_orbit": {"sizes_of_spin_moments_μB": {"Cu": 0.93, "Ni": 1.38}}, "without_it_on_the_same_k_points": {"sizes_of_spin_moments_μB": {"Cu": 0.93, "Ni": 1.38}}, "list_of_orders": [{"order": "the ground state's order (spins opposed in all of the Cu–Ni pairs at 2.97 Å, all at 3.56 Å and all at 6.02 Å)", "energy_meV_per_magnetic_atom": -160}, {"order": "spins opposed in none of the Cu–Ni pairs at 2.97 Å, all at 3.56 Å and none at 6.02 Å", "energy_meV_per_magnetic_atom": -120}, {"order": "spins opposed in all of the Cu–Ni pairs at 2.97 Å, half at 3.56 Å and all at 6.02 Å", "energy_meV_per_magnetic_atom": -119}, {"order": "spins opposed in all of the Cu–Ni pairs at 2.97 Å, half at 3.56 Å and none at 6.02 Å", "energy_meV_per_magnetic_atom": -112}, {"order": "parallel spins", "energy_meV_per_magnetic_atom": 0}]}, "ground_state": {"method": "r²SCAN", "program": "dft", "energy_above_hull_meV_per_atom": 4}, "notes_on_the_results": {"notes": ["By their coarse meshes of k-points, the list's energies can be several meV off.", "Spins are opposed in all of the Cu–Ni pairs at 2.98 Å and in all at 3.55 Å.", "This is the lowest state found from 15 collinear starts. The list's distances and energies, per Cu or Ni atom, are from rougher runs with fewer k-points, on the structure relaxed from parallel spins. With the two compared states relaxed and with the full k-points, this state lies 167 meV per Cu or Ni atom below parallel spins. The list leaves out further states, from −103 up.", "It is a half-metal, with its gap in the spin of the positive moments."]}}